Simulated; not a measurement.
{"formula": "Ba6Rh2Cu", "space_group": "C2/m", "property": "electric field gradients and quadrupole couplings", "method": {"name": "r²SCAN+rVV10", "program": "dft", "known_error": "In our tests on 74 crystals, 83 quadrupole couplings of various elements lay typically 10% from the measured ones, and within 25% four times in five, though small ones can be far off."}, "notes": ["The gradients are for atoms at rest. Vzz is the tensor's principal value of largest size. A coupling is the size of eQVzz/h, for the isotope's tabulated quadrupole moment Q (Stone, IAEA, INDC(NDS)-0833, 2021). A site's number counts its element's sites in the structure's order."], "caution": "Some of these results are doubtful; see the notes after them.", "values": {"sites": {"Ba1": {"Vzz_1e21_V_per_m2": 3.0, "asymmetry": 0.62, "isotope": "137Ba", "quadrupole_coupling_size_MHz": 17.1, "highest_NQR_line_MHz": 9.09}, "Ba2": {"Vzz_1e21_V_per_m2": 2.75, "asymmetry": 0.65, "isotope": "137Ba", "quadrupole_coupling_size_MHz": 15.7, "highest_NQR_line_MHz": 8.38}, "Ba3": {"Vzz_1e21_V_per_m2": 3.14, "asymmetry": 0.34, "isotope": "137Ba", "quadrupole_coupling_size_MHz": 17.9, "highest_NQR_line_MHz": 9.14}, "Rh": {"Vzz_1e21_V_per_m2": -2.52, "asymmetry": 0.55}, "Cu": {"Vzz_1e21_V_per_m2": -1.81, "asymmetry": 0.82, "Vzz_axis": "at 72° to its shortest bond (to Ba)", "isotope": "63Cu", "quadrupole_coupling_size_MHz": 9.65, "highest_NQR_line_MHz": 5.34}}}, "structure": {"cell": {"a": 19.327, "b": 4.52, "c": 8.982, "beta": 102.14}, "sites": [["Ba", "4i", 0.1679, 0, 0.1055], ["Ba", "4i", 0.1713, 0, 0.566], ["Ba", "4i", 0.4912, 0, 0.7478], ["Rh", "4i", 0.3412, 0, 0.6764], ["Cu", "2a", 0, 0, 0]], "relaxed_in": "r²SCAN+rVV10", "starting_structure": "a calculated one from the Alexandria database"}, "ground_state": {"method": "r²SCAN+rVV10", "program": "dft", "energy_above_hull_meV_per_atom": 63, "magnetic_order": "none"}, "notes_on_the_results": {"notes": ["By Löwdin's projections, Cu's d orbitals hold 9.80 electrons, and dxy + dx²−y² − (dxz + dyz)/2 − dz² is −0.01, with z along the axis of Vzz. These counts move charge from anions to cations, so they compare only between sites with like neighbours, and to about 0.03 electron. A positive imbalance makes Vzz more positive, but uneven p orbitals, which aren't counted, often outweigh it.", "At Ba1, Ba2, Ba3 and Rh, a coarser mesh of k-points may change the gradient by up to a quarter, or by 0.04 × 10²¹ V/m² where it is small.", "Where the asymmetry is near 1, Vzz's sign and axis say little.", "The remaining notes are on the crystal's structure and ground state.", "No moments are counted, by the atomic spheres and the net moment, but the run that gives the ground state's energy is spin-polarised, which the real crystal may not be. Its spin density's absolute value adds up to 0.10 μB per atom. Other results here may be for a state without spin."]}, "run_times": {"this_property": ["r²SCAN+rVV10 single point with electric field gradients, 2 runs (9 atoms): 47 s (588 k-points) and 54 s (1,200 k-points) on 16 vCPUs (Intel Xeon).", "r²SCAN+rVV10 single point (9 atoms, 270 k-points, spin-polarised): 1.9 min on 16 vCPUs (AMD EPYC).", "Together these used 58 vCPU-minutes."]}}